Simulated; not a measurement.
{"formula": "NbMnNi4", "space_group": "C2/m", "property": "relaxed structure and formation energy", "method": {"name": "r²SCAN", "program": "dft", "known_error": "On magnetic metals in our tests, it missed measured formation enthalpies by 0.08 eV per atom and volumes by 2% on average. Its competing phases and elements may have used any of our builds. Put on one zero, their energies agreed within 0.13 meV per atom in nine of ten, but about one magnetic run in fifty ended in another state."}, "notes": ["A learned potential took the relaxation's first steps, and DFT finished it. No distortion of lower symmetry was looked for, except any that an order of spins or orbitals brings, so the crystal may be unstable against one.", "The hull is built from a list of measured and predicted phases of these elements, in the same method. Most of those were relaxed by a learned potential and then loosely by DFT, which in a few left the potential's cell as it was.", "In our tests the cohesive energies of 22 transition metals missed by 0.4 eV per atom on average, and a compound carries its elements' errors in proportion.", "The states at the Fermi level are averaged over about 0.1 eV.", "A label such as Ni1 counts that element's sites, in the structure's order.", "The formation energy is relative to bcc Nb, antiferromagnetic δ-Mn (lower in r²SCAN than its usual form) and ferromagnetic fcc Ni.", "Our list of phases has no other structure of this formula, so none was compared.", "r²SCAN can give a metal moments that are too large, or that the real one lacks, and can choose the wrong order."], "values": {"formation_energy_eV_per_atom": -0.176, "energy_above_hull_meV_per_atom": 109, "cohesive_energy_eV_per_atom": 4.89, "band_gap_eV": 0.0, "states_at_fermi_level_per_eV_per_atom": 0.51, "unenhanced_sommerfeld_coefficient_mJ_per_K2_per_mol_of_atoms": 1.2, "density_g_per_cm3": 8.75, "volume_Å3_per_atom": 12.1, "magnetic_order": "antiferromagnetic", "kind_of_order_is_decided_in_this_method": true, "net_moment_μB_per_formula_unit": 0.0, "dimensions_of_bonding": 3, "is_polar": false, "nearest_neighbours_Å": {"Ni–Ni": 2.5, "Mn–Ni": 2.52, "Nb–Ni": 2.55}, "neighbours": {"Nb": "10 Ni (4 at 2.55, 4 at 2.56 and 2 at 2.59 Å) and 2 Mn at 2.75 Å [cuboctahedron]", "Mn": "10 Ni (4 at 2.52, 4 at 2.53 and 2 at 2.59 Å) and 2 Nb at 2.75 Å [cuboctahedron]", "Ni1": "7 Ni at 2.50 to 2.80 Å, 3 Mn (2 at 2.53 and 1 at 2.59 Å) and 2 Nb at 2.55 Å [cuboctahedron]", "Ni2": "2 Mn at 2.52 Å, 7 Ni at 2.55 to 2.80 Å and 3 Nb (2 at 2.56 and 1 at 2.59 Å) [cuboctahedron]"}, "shortest_distances_of_other_pairs_Å": {"Nb–Nb": 3.4, "Mn–Mn": 3.4}, "lowest_mixture_of_other_formulas": [{"formula": "NbNi3", "space_group": "Pmmn", "share_of_atoms": 0.667, "formation_energy_eV_per_atom": -0.281, "structure_is_from": "the Materials Project"}, {"formula": "MnNi", "space_group": "Pm-3m", "share_of_atoms": 0.333, "formation_energy_eV_per_atom": -0.292, "structure_is_from": "the Materials Project"}], "energy_above_that_mixture_meV_per_atom": 109}, "structure": {"cell": {"a": 8.269, "b": 3.397, "c": 5.496, "beta": 109.88}, "sites": [["Nb", "2a", 0, 0, 0], ["Mn", "2c", 0, 0, 0.5], ["Ni", "4i", 0.3328, 0, 0.661], ["Ni", "4i", 0.3332, 0, 0.1707]], "relaxed_in": "r²SCAN", "before_relaxation": {"source": "a calculated one from the Alexandria database", "space_group": "C2/m", "cell": {"a": 8.214, "b": 3.602, "c": 5.233, "beta": 108.66}, "sites": [["Nb", "2a", 0, 0, 0], ["Mn", "2c", 0, 0, 0.5], ["Ni", "4i", 0.3289, 0, 0.6594], ["Ni", "4i", 0.3337, 0, 0.1759]]}}, "run_times": {"relaxation_and_ground_state": ["The learned potential PET-OMat, first guess at the structure, which DFT may not use (6 atoms): 9 s on 4 vCPUs (AMD EPYC).", "r²SCAN single point, 4 runs (6 atoms, spin-polarised): from 10 s (120 k-points) to 23 s (576 k-points, light settings) on 4 vCPUs (Intel Xeon), summing to 74 s.", "r²SCAN single point, 10 runs (spin-polarised): from 7 s (6 atoms, 800 k-points, light settings) to 42 s (24 atoms, 200 k-points, light settings) on 16 vCPUs, summing to 3.4 min.", "r²SCAN relaxation, 2 runs (spin-polarised): 16 s (6 atoms, 576 k-points, 8 steps) and 30 s (12 atoms, 288 k-points, 5 steps) on 16 vCPUs.", "r²SCAN single point with band energies (12 atoms, 735 k-points, bands at 420 k-points, spin-polarised): 37 s on 16 vCPUs (AMD EPYC).", "Together these used 81 vCPU-minutes."]}}